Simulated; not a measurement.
{"material": "amorphous Ti₀.₆Al₀.₄O₁.₈ on monolayer MoS₂", "family": "amorphous insulators on monolayer channels", "design": {"channel": "MoS2", "host": "Ti", "guest": "Al", "share": 0.4, "nitrogen": 0}, "what": "one periodic stack of amorphous Ti₀.₆Al₀.₄O₁.₈ and monolayer MoS₂, with two interfaces", "formula": "Al18Mo12Ti27H8O85S24", "method": "A stack is periodic, with one perfect trigonal prismatic sheet of 12 formula units between the two faces of a film of the insulator. The film was melted and quenched alone by the learned potential PET-MAD, with every mass set to 25 u, and four hydrogens on each face, which extra anions balance (two H₂O in an oxide). Restraints kept it within 21 Å, the anions apart, and each hydrogen on an anion near its face. That potential, with D3's dispersion, laid the sheet on the film and set the stack's height. Then r²SCAN+rVV10 relaxed its atoms for up to about eight steps at Γ, and r²SCAN at one other k-point lined up the sheet and the film's middle by the potentials at their atoms. The insulator's edges are medians over 6 cells of the glass alone, which PET-MAD quenched and r²SCAN relaxed. They are from PBE0 with 1/ε∞ of exact exchange, in one snapshot of PET-MAD's zero-point and 300 K vibrations. The sheet is cut from the 2H crystal, as r²SCAN+rVV10 relaxes that. Its edges are the free sheet's in HSE06, each moved as spin–orbit coupling moves r²SCAN's. The code is our DFT code, but for the crystal, the spin–orbit shifts and the glass's ε∞, which are VASP's.", "check_against_measurements": {"summary": "This method failed its check, against 20 barriers for holes by photoemission on MoS₂ and WS₂ of one or more layers. A change of insulator was 1.31 eV off (root mean square), where 0.5 was allowed and predicting no change gives 1.28. The values were 1.0 eV off, and the worst, one each of TiO₂ and ZnO, 2.5 eV. Three changes of channel on silica were 0.95 eV off, against 0.57. Six conduction edges by internal photoemission were from 0.4 eV too low to 1.4 eV too high. These figures are from before hydrogen was tethered to the anions in the melt. The channel's gap, which the barrier for electrons subtracts, is unchecked, as are the density, the permittivity and the bonds.", "properties": {}}, "caveats": ["The barriers rest on the dipoles of the film's faces, which the potential and the assumed amount of hydrogen set, and the standard errors leave that out. The potential feels no long-range field, and nothing keeps a film unpolarised. So a stack's barriers are for the film's middle, between faces whose own can differ by 2 eV. An insulator that is grown on a sheet may meet it quite differently, and its screening of the sheet's gap isn't included.", "A stack has a gap if r²SCAN gives it over 0.3 eV at its one k-point. The others are averaged in, and the mean is unsound if they are the majority.", "By our own rule, a cell is partly crystallised if its cations' strongest Bragg peak is over half a perfect crystal's. Glassy ones have 0.15 to 0.4 of it, and some lie between.", "The hybrid's gaps of these glasses can miss those of real films by about 2 eV either way. Silica's is 9.9 eV against a measured 8.9 (Afanas'ev and Stesmans, 2000).", "The quick quench leaves defects in some films, such as molecules of water, or silicon with under four anions."], "against_photoemission": "This very pair wasn't compared. In the check's TiO₂ on monolayer MoS₂, the barrier for holes is within 0.1 eV of one group's measured value. In the check's TiO₂ on multilayer MoS₂, the barrier for holes is 2.49 eV above one group's measured value. Those two groups' measurements conflict by about 2.5 eV, once the calculated change with thickness is allowed for. This design may miss by another amount.", "this_stack": {"electron_barrier_ev": 0.741, "hole_barrier_ev": 2.516, "r2scan_gap_at_one_k_point_ev": 1.524}, "mean_of_all_stacks": {"electron_barrier_ev": 0.74, "hole_barrier_ev": 2.517, "percent_with_a_gap": 100.0}, "partly_crystallised": false, "strongest_bragg_peak_of_the_cations": 0.237, "closest_pair_across_without_hydrogen": {"atoms": "S–O", "angstrom": 2.81}, "hydrogens_on_no_anion": 0, "quench_ps": 14.4, "structure_from_learned_potential": {"lattice_angstrom": [[11.0, 0.0, 0.0], [-5.5, 9.526, 0.0], [0.0, 0.0, 23.734]], "sites_fractional": [["Mo", 0.1652, 0.6774, 0.0676], ["S", 0.8306, 0.3419, 0.0021], ["S", 0.8313, 0.342, 0.1327], ["Mo", 0.3319, 0.009, 0.0685], ["S", 0.9987, 0.6775, 0.003], ["S", 0.9982, 0.6756, 0.1337], ["Mo", 0.1656, 0.1754, 0.0682], ["S", 0.8306, 0.8411, 0.003], ["S", 0.83, 0.8424, 0.1338], ["Mo", 0.3323, 0.5084, 0.0674], ["S", 0.9987, 0.1744, 0.002], ["S", 0.9974, 0.1762, 0.1328], ["Mo", 0.4972, 0.8411, 0.0678], ["S", 0.1652, 0.5099, 0.0021], ["S", 0.1652, 0.5106, 0.1315], ["Mo", 0.4972, 0.3411, 0.0687], ["S", 0.1654, 0.0086, 0.0029], ["S", 0.1655, 0.0096, 0.1343], ["Mo", 0.6633, 0.6753, 0.0683], ["S", 0.3318, 0.341, 0.0026], ["S", 0.3316, 0.3429, 0.1339], ["Mo", 0.8308, 0.0083, 0.0677], ["S", 0.4982, 0.6752, 0.002], ["S", 0.4966, 0.6741, 0.1331], ["Mo", 0.6645, 0.1755, 0.0677], ["S", 0.3311, 0.8432, 0.0023], ["S", 0.3313, 0.842, 0.1336], ["Mo", 0.8314, 0.509, 0.068], ["S", 0.4975, 0.1754, 0.0029], ["S", 0.4992, 0.1757, 0.1339], ["Mo", 0.9981, 0.8426, 0.0685], ["S", 0.6626, 0.5084, 0.0038], ["S", 0.6646, 0.5091, 0.1338], ["Mo", 0.9975, 0.3419, 0.067], ["S", 0.6646, 0.0088, 0.0021], ["S", 0.6647, 0.0095, 0.1331], ["O", 0.6797, 0.5106, 0.8062], ["Al", 0.0398, 0.4296, 0.4146], ["O", 0.9978, 0.0393, 0.7877], ["O", 0.7634, 0.9785, 0.3915], ["Ti", 0.6423, 0.1452, 0.7802], ["O", 0.1782, 0.7427, 0.5156], ["Ti", 0.0072, 0.873, 0.8326], ["Ti", 0.6243, 0.8043, 0.5422], ["O", 0.0833, 0.1063, 0.3711], ["O", 0.005, 0.6489, 0.6083], ["Ti", 0.8269, 0.5457, 0.5759], ["Ti", 0.6501, 0.1764, 0.6231], ["Ti", 0.2599, 0.4736, 0.3066], ["Ti", 0.9473, 0.1268, 0.4148], ["O", 0.7444, 0.7902, 0.7083], ["O", 0.0232, 0.4521, 0.6664], ["O", 0.273, 0.2629, 0.5585], ["Al", 0.1952, 0.3444, 0.6043], ["Ti", 0.3354, 0.055, 0.7647], ["O", 0.5048, 0.7281, 0.3994], ["Ti", 0.6849, 0.7685, 0.3942], ["Ti", 0.6575, 0.637, 0.7695], ["O", 0.3395, 0.4412, 0.3801], ["O", 0.6941, 0.1906, 0.5422], ["O", 0.94, 0.029, 0.4748], ["Al", 0.2358, 0.9236, 0.5365], ["O", 0.7757, 0.939, 0.5784], ["O", 0.3038, 0.72, 0.8218], ["O", 0.5977, 0.0984, 0.4327], ["O", 0.396, 0.0464, 0.5091], ["O", 0.8656, 0.6551, 0.502], ["O", 0.0008, 0.9586, 0.632], ["Ti", 0.9325, 0.2607, 0.2914], ["Al", 0.1624, 0.6943, 0.4449], ["Al", 0.3534, 0.8741, 0.6501], ["O", 0.5264, 0.9956, 0.6258], ["O", 0.085, 0.3742, 0.3508], ["Ti", 0.6366, 0.3619, 0.7044], ["O", 0.7372, 0.2849, 0.8252], ["O", 0.2401, 0.9277, 0.61], ["O", 0.1025, 0.9605, 0.5131], ["Ti", 0.3112, 0.9578, 0.3459], ["O", 0.182, 0.2471, 0.4564], ["O", 0.5171, 0.6722, 0.7887], ["O", 0.7082, 0.3973, 0.438], ["Al", 0.1264, 0.653, 0.8066], ["O", 0.2816, 0.3208, 0.7806], ["Ti", 0.6637, 0.0697, 0.3594], ["O", 0.1273, 0.442, 0.5665], ["O", 0.6159, 0.4407, 0.2737], ["O", 0.4453, 0.5577, 0.2809], ["O", 0.2241, 0.8362, 0.3997], ["O", 0.4427, 0.3111, 0.4485], ["O", 0.4228, 0.7729, 0.702], ["O", 0.3562, 0.4751, 0.6382], ["O", 0.5721, 0.4516, 0.5656], ["Al", 0.1152, 0.131, 0.5153], ["Ti", 0.4864, 0.7621, 0.2967], ["Al", 0.8652, 0.7934, 0.6594], ["Al", 0.1234, 0.6051, 0.571], ["O", 0.513, 0.8321, 0.2337], ["Ti", 0.4307, 0.3871, 0.5169], ["O", 0.004, 0.4795, 0.829], ["O", 0.8536, 0.3519, 0.2648], ["O", 0.7645, 0.6643, 0.6109], ["O", 0.2087, 0.9864, 0.8179], ["O", 0.2093, 0.1, 0.7127], ["O", 0.6733, 0.7647, 0.3126], ["Al", 0.6044, 0.5733, 0.3075], ["O", 0.2141, 0.5655, 0.4385], ["Ti", 0.2825, 0.2542, 0.3962], ["Al", 0.8331, 0.4829, 0.8178], ["Ti", 0.9151, 0.0684, 0.6224], ["O", 0.9934, 0.5617, 0.4233], ["O", 0.8351, 0.4825, 0.738], ["O", 0.6734, 0.9768, 0.7879], ["Al", 0.3865, 0.6483, 0.6462], ["Al", 0.5525, 0.0481, 0.5062], ["Ti", 0.826, 0.5758, 0.4084], ["O", 0.739, 0.0758, 0.2831], ["O", 0.8532, 0.2207, 0.3652], ["O", 0.532, 0.238, 0.6489], ["O", 0.2861, 0.9246, 0.7082], ["O", 0.1158, 0.3747, 0.2485], ["Ti", 0.9861, 0.5952, 0.6914], ["Al", 0.7314, 0.3901, 0.2983], ["O", 0.2692, 0.2581, 0.3007], ["O", 0.8945, 0.7871, 0.4078], ["Ti", 0.9085, 0.8282, 0.4813], ["O", 0.5332, 0.8815, 0.5143], ["O", 0.4784, 0.9391, 0.3324], ["O", 0.8249, 0.5227, 0.8965], ["O", 0.9967, 0.781, 0.6963], ["O", 0.6297, 0.2364, 0.3423], ["O", 0.2799, 0.7039, 0.6138], ["O", 0.4593, 0.9883, 0.7923], ["Al", 0.1222, 0.0804, 0.3007], ["O", 0.7673, 0.4207, 0.632], ["O", 0.8422, 0.5381, 0.3386], ["O", 0.3642, 0.1313, 0.3776], ["O", 0.2836, 0.6422, 0.3102], ["O", 0.0918, 0.2465, 0.6648], ["O", 0.1324, 0.6535, 0.7335], ["Ti", 0.4573, 0.8039, 0.7794], ["Al", 0.5662, 0.5496, 0.626], ["O", 0.99, 0.8793, 0.9014], ["O", 0.1886, 0.9657, 0.2963], ["Ti", 0.8107, 0.9432, 0.7622], ["O", 0.6465, 0.5809, 0.3827], ["O", 0.8569, 0.059, 0.6967], ["Al", 0.3758, 0.5737, 0.4321], ["O", 0.5443, 0.6984, 0.6075], ["O", 0.9586, 0.2832, 0.4624], ["O", 0.5946, 0.5072, 0.6965], ["Al", 0.1479, 0.9455, 0.6691], ["O", 0.0253, 0.1869, 0.5614], ["O", 0.852, 0.2127, 0.6166], ["O", 0.8018, 0.7957, 0.8082], ["O", 0.9927, 0.6933, 0.8221], ["O", 0.5204, 0.2276, 0.7587], ["O", 0.7258, 0.2151, 0.7071], ["O", 0.9295, 0.464, 0.5361], ["O", 0.4306, 0.5458, 0.4976], ["O", 0.7137, 0.778, 0.4796], ["Ti", 0.9327, 0.284, 0.6957], ["Ti", 0.5598, 0.2408, 0.4141], ["Ti", 0.1243, 0.1996, 0.7441], ["O", 0.014, 0.2876, 0.7621], ["Ti", 0.9232, 0.2999, 0.5421], ["O", 0.984, 0.0922, 0.2667], ["H", 0.3576, 0.2851, 0.282], ["H", 0.8931, 0.008, 0.2649], ["H", 0.1161, 0.4252, 0.2147], ["H", 0.6772, 0.0282, 0.2512], ["H", 0.8802, 0.6248, 0.9], ["H", 0.7323, 0.4954, 0.9108], ["H", 0.0067, 0.3988, 0.8133], ["H", 0.3036, 0.4072, 0.7993]]}, "structure_after_r2scan": {"lattice_angstrom": [[11.0, 0.0, 0.0], [-5.5, 9.526, 0.0], [0.0, 0.0, 23.734]], "sites_fractional": [["Mo", 0.0931, 0.6868, 0.0731], ["S", 0.7587, 0.3518, 0.0072], ["S", 0.7579, 0.352, 0.1384], ["Mo", 0.2593, 0.0192, 0.0728], ["S", 0.9269, 0.688, 0.0083], ["S", 0.9259, 0.6861, 0.1393], ["Mo", 0.0931, 0.186, 0.073], ["S", 0.7609, 0.8538, 0.0069], ["S", 0.7582, 0.8521, 0.1388], ["Mo", 0.2594, 0.5184, 0.0712], ["S", 0.9259, 0.1857, 0.0072], ["S", 0.9256, 0.186, 0.1388], ["Mo", 0.4255, 0.8519, 0.0724], ["S", 0.0911, 0.5194, 0.0066], ["S", 0.0936, 0.5192, 0.1376], ["Mo", 0.4269, 0.3527, 0.0716], ["S", 0.0926, 0.0196, 0.0073], ["S", 0.094, 0.0201, 0.1392], ["Mo", 0.5927, 0.6862, 0.0721], ["S", 0.2587, 0.3508, 0.0059], ["S", 0.2625, 0.3534, 0.1372], ["Mo", 0.7589, 0.0192, 0.0729], ["S", 0.4263, 0.6862, 0.0058], ["S", 0.4238, 0.6831, 0.1371], ["Mo", 0.5921, 0.1856, 0.0724], ["S", 0.2585, 0.8525, 0.0068], ["S", 0.2604, 0.853, 0.1388], ["Mo", 0.7596, 0.5195, 0.073], ["S", 0.4255, 0.1846, 0.0063], ["S", 0.4263, 0.1869, 0.1383], ["Mo", 0.9264, 0.8537, 0.0734], ["S", 0.5944, 0.5201, 0.0062], ["S", 0.592, 0.5196, 0.1379], ["Mo", 0.9251, 0.3521, 0.0728], ["S", 0.5928, 0.0189, 0.0066], ["S", 0.5916, 0.0196, 0.138], ["O", 0.6965, 0.5077, 0.805], ["Al", 0.0618, 0.4292, 0.413], ["O", 0.0137, 0.0335, 0.7852], ["O", 0.7788, 0.9744, 0.3901], ["Ti", 0.6597, 0.143, 0.7799], ["O", 0.1978, 0.7392, 0.5156], ["Ti", 0.0216, 0.8653, 0.8307], ["Ti", 0.6418, 0.7997, 0.5404], ["O", 0.105, 0.1131, 0.3713], ["O", 0.0239, 0.644, 0.6083], ["Ti", 0.8484, 0.5419, 0.5748], ["Ti", 0.6678, 0.1718, 0.6209], ["Ti", 0.2785, 0.4729, 0.3041], ["Ti", 0.9585, 0.12, 0.4123], ["O", 0.763, 0.7851, 0.7069], ["O", 0.0374, 0.4464, 0.6652], ["O", 0.2888, 0.2562, 0.5607], ["Al", 0.2146, 0.341, 0.6049], ["Ti", 0.3521, 0.0511, 0.764], ["O", 0.525, 0.7241, 0.3972], ["Ti", 0.7061, 0.7646, 0.3927], ["Ti", 0.6736, 0.6324, 0.7675], ["O", 0.3563, 0.4391, 0.3792], ["O", 0.7131, 0.185, 0.5401], ["O", 0.9624, 0.0277, 0.4728], ["Al", 0.2548, 0.92, 0.536], ["O", 0.7936, 0.9341, 0.5759], ["O", 0.3226, 0.7187, 0.8217], ["O", 0.6193, 0.0997, 0.4307], ["O", 0.4144, 0.0427, 0.5082], ["O", 0.8868, 0.6542, 0.5018], ["O", 0.0171, 0.9536, 0.6311], ["Ti", 0.954, 0.26, 0.2884], ["Al", 0.1838, 0.6941, 0.4445], ["Al", 0.3718, 0.8707, 0.6496], ["O", 0.5438, 0.9908, 0.6235], ["O", 0.1048, 0.3797, 0.3478], ["Ti", 0.6528, 0.3561, 0.7029], ["O", 0.7563, 0.2849, 0.8239], ["O", 0.2578, 0.923, 0.6095], ["O", 0.1206, 0.9559, 0.5132], ["Ti", 0.3296, 0.9565, 0.3453], ["O", 0.22, 0.2475, 0.4596], ["O", 0.536, 0.6709, 0.7869], ["O", 0.7367, 0.3985, 0.4354], ["Al", 0.1453, 0.6487, 0.8059], ["O", 0.299, 0.3164, 0.7808], ["Ti", 0.6817, 0.0713, 0.3555], ["O", 0.1457, 0.4367, 0.5661], ["O", 0.6416, 0.4435, 0.2703], ["O", 0.4664, 0.5565, 0.281], ["O", 0.2452, 0.8385, 0.4008], ["O", 0.4732, 0.317, 0.4457], ["O", 0.4436, 0.7736, 0.701], ["O", 0.3735, 0.4728, 0.6388], ["O", 0.582, 0.4438, 0.5641], ["Al", 0.1338, 0.1264, 0.5153], ["Ti", 0.5077, 0.7588, 0.2969], ["Al", 0.8835, 0.7871, 0.6583], ["Al", 0.1421, 0.6006, 0.5707], ["O", 0.5477, 0.8384, 0.2354], ["Ti", 0.4417, 0.3786, 0.515], ["O", 0.0215, 0.4764, 0.8291], ["O", 0.8763, 0.3516, 0.2617], ["O", 0.7821, 0.6578, 0.6097], ["O", 0.2239, 0.9817, 0.8165], ["O", 0.2267, 0.0963, 0.7114], ["O", 0.6961, 0.7632, 0.3117], ["Al", 0.6276, 0.573, 0.3047], ["O", 0.2354, 0.5655, 0.4372], ["Ti", 0.3078, 0.2556, 0.3959], ["Al", 0.8524, 0.4841, 0.817], ["Ti", 0.9313, 0.0633, 0.6216], ["O", 0.0158, 0.5617, 0.422], ["O", 0.8525, 0.4789, 0.7361], ["O", 0.6904, 0.9739, 0.7866], ["Al", 0.4072, 0.6473, 0.646], ["Al", 0.5708, 0.0447, 0.5036], ["Ti", 0.85, 0.5759, 0.4049], ["O", 0.7552, 0.0754, 0.2808], ["O", 0.8747, 0.217, 0.3623], ["O", 0.5477, 0.2307, 0.6481], ["O", 0.3038, 0.9209, 0.7077], ["O", 0.1362, 0.3787, 0.2452], ["Ti", 0.0072, 0.5925, 0.6916], ["Al", 0.7549, 0.3906, 0.2947], ["O", 0.288, 0.2572, 0.2989], ["O", 0.9147, 0.7851, 0.4064], ["Ti", 0.9283, 0.8255, 0.4806], ["O", 0.5525, 0.878, 0.5113], ["O", 0.4966, 0.9372, 0.3319], ["O", 0.8396, 0.5257, 0.8959], ["O", 0.0161, 0.7777, 0.6957], ["O", 0.6527, 0.2376, 0.3395], ["O", 0.2981, 0.6998, 0.6136], ["O", 0.4765, 0.9858, 0.7916], ["Al", 0.1406, 0.0805, 0.301], ["O", 0.7813, 0.4123, 0.6288], ["O", 0.8674, 0.5376, 0.3356], ["O", 0.3875, 0.132, 0.3759], ["O", 0.3047, 0.643, 0.3074], ["O", 0.1073, 0.2406, 0.664], ["O", 0.1551, 0.6477, 0.7325], ["Ti", 0.4758, 0.8024, 0.779], ["Al", 0.5824, 0.5437, 0.6242], ["O", 0.9982, 0.8601, 0.8993], ["O", 0.2035, 0.963, 0.2976], ["Ti", 0.8265, 0.9378, 0.761], ["O", 0.6681, 0.5778, 0.3802], ["O", 0.87, 0.0545, 0.695], ["Al", 0.3959, 0.572, 0.4311], ["O", 0.5629, 0.6945, 0.6062], ["O", 0.9827, 0.2807, 0.46], ["O", 0.6121, 0.5023, 0.6947], ["Al", 0.1663, 0.9422, 0.6683], ["O", 0.0407, 0.1813, 0.5601], ["O", 0.87, 0.2095, 0.6151], ["O", 0.818, 0.7915, 0.8067], ["O", 0.0079, 0.6867, 0.8175], ["O", 0.538, 0.225, 0.7581], ["O", 0.7413, 0.2101, 0.7063], ["O", 0.9516, 0.4615, 0.5348], ["O", 0.4477, 0.5414, 0.4965], ["O", 0.7328, 0.774, 0.4779], ["Ti", 0.9478, 0.2787, 0.6951], ["Ti", 0.5856, 0.2443, 0.412], ["Ti", 0.1424, 0.1959, 0.7432], ["O", 0.0301, 0.2807, 0.761], ["Ti", 0.9441, 0.296, 0.541], ["O", 0.0026, 0.0927, 0.2674], ["H", 0.3734, 0.282, 0.2782], ["H", 0.9143, 0.0092, 0.259], ["H", 0.1249, 0.4389, 0.2178], ["H", 0.6908, 0.0131, 0.2513], ["H", 0.8909, 0.6278, 0.9014], ["H", 0.7442, 0.4932, 0.9079], ["H", 0.0219, 0.3929, 0.8158], ["H", 0.3173, 0.3996, 0.8013]]}, "definitions": "The barrier for holes is the channel's valence edge less the insulator's, and that for electrons is the insulator's conduction edge less the channel's. By our own rule, the glass's valence edge passes over one filled level for every 20 anions, which in oxides usually puts it 0.2 to 0.7 eV under the highest, and with nitrogen can put it further. Its conduction edge passes over up to as many empty levels that are spread over fewer than ten atoms.", "run_times": ["r²SCAN and HSE06 on the channel in our DFT code, 2 runs (3 to 12 atoms): 8 to 30 s each on 16 vCPUs (AMD EPYC, Intel Xeon).", "melt, quench and vibrations of the glass with PET-MAD, 6 runs (112 atoms): 2,667 to 2,996 s each on 4 vCPUs (AMD EPYC).", "r²SCAN relaxation of the glass in our DFT code, 6 runs (112 atoms): 187 to 575 s each on 16 vCPUs (AMD EPYC, Intel Xeon).", "levels of the glass in our DFT code, once with HSE06 and twice with dielectric-dependent PBE0, 6 runs (112 atoms): 313 to 1,207 s each on 16 vCPUs (AMD EPYC, Intel Xeon).", "melt and quench of the film with PET-MAD, 16 runs (138 atoms): 1,746 to 2,521 s each on 4 vCPUs (AMD EPYC).", "relaxation of the sheet on the film with PET-MAD and D3, 16 runs (174 atoms): 382 to 803 s each on 4 vCPUs (AMD EPYC).", "r²SCAN+rVV10 relaxation of the stack in our DFT code, 16 runs (174 atoms): 87 to 188 s each on 16 vCPUs (AMD EPYC, Intel Xeon)."]}